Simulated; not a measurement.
{"formula": "Nb3Ge", "space_group": "Pm-3n", "property": "dilute substitutional solute", "of": {"solute": "Ti"}, "method": {"name": "r²SCAN supercell, relaxed in a fixed cell and corrected for its strain", "program": "dft", "known_error": "In pure non-magnetic metals, plain r²SCAN missed 22 measured heats of solution by 0.13 eV on average and up to 0.5, 32 changes of volume by 0.6 Å³ and up to 3.8, with transition metals' the worst, and 18 bindings with a vacancy by 0.07 eV and up to 0.2, and all three heats at saturation were 0.3 to 0.7 eV too high; no compound was checked; no magnet was checked in this functional."}, "notes": ["One atom of Ti took the place of one of Ge or Nb in a ferromagnetic supercell of 64 atoms that repeats every 10.3 Å, and the atoms were relaxed in the fixed cell. Each of two unlike sites was calculated.", "The remaining notes are on the crystal's structure and ground state.", "A real form can lie above another if it is made at high pressure or temperature. DFT can also misrank two forms, as r²SCAN puts rutile above anatase, and hcp Co above bcc."], "caution": "The crystal's structure or ground state is in some doubt; see the notes after the results.", "structure": {"cell": {"a": 5.147}, "sites": [["Nb", "6c", 0.25, 0, 0.5], ["Ge", "2a", 0, 0, 0]], "relaxed_in": "r²SCAN", "starting_structure": "a calculated one from the Materials Project"}, "values": {"replaces": "Ge", "heat_of_solution_from_its_element_eV": -0.82, "chemical_potential_of_the_replaced_atom_for_that_heat_from_its_element_eV": -1.53, "heat_of_solution_at_saturation_eV": -0.47, "change_of_volume_Å3_per_solute_atom": 2.5}, "ground_state": {"method": "r²SCAN", "program": "dft", "energy_above_hull_meV_per_atom": 50, "magnetic_order": "ferromagnetic", "kind_of_order_is_decided_in_this_method": false}, "notes_on_the_results": {"notes": ["Its heat of solution on Ge is −0.82 eV, counted from ω-Ti (space group P6/mmm, lower in r²SCAN than its usual form), so dissolving it gives off heat. By these energies the host lies above a mixture of other phases, and so can't grow in equilibrium. The conditions that those would set stand in for its growth, with a chemical potential, counted from the element at 0 K, of −1.53 eV for Ge. The heat would be −0.11 eV on Nb. At saturation the heat on Ge is −0.47 eV, with chemical potentials, counted from the elements at 0 K, of −0.35 eV for Ti and −1.53 eV for Ge, in equilibrium with elemental Nb, solid Nb₂Ge from Alexandria and solid Ti₃Nb₇Ge₆ from our own calculations. That heat depends on how stable solid Nb₂Ge and solid Ti₃Nb₇Ge₆ really are, for which only a predicted structure was used. With little or no cost even then, it may dissolve far beyond the dilute limit, or form a compound that isn't listed. The host lies 50 meV per atom above its competing phases of other formulas, and is taken as level with them for the chemical potentials, which is a convention: setting them by the host and some of those phases could move a heat by many times that much.", "With the Ti on Ge, relaxing moves the nearest atoms: 12 Nb by 0.02 Å outwards. The Ti stays on the site, and as nearest neighbours has 12 Nb at 2.89 Å. By the cell's stress and the host's bulk modulus, each atom of Ti would swell the crystal by 2.5 Å³, or 15% of a mean atom's volume. The Ti has next to no moment.", "On Nb the Ti would change the volume by −1.3 Å³, and has 2 Nb at 2.58 Å and 4 Ge at 2.86 Å.", "No site between the atoms was calculated. Each cell was relaxed again after the Ti had been pushed 0.3 Å off its place, so that no symmetry could hold it. That gained no more than 0.02 eV. A lower form may still have been missed. Zero-point motion and the entropy of vibrations are left out.", "The remaining notes are on the crystal's structure and ground state.", "Another structure of this formula, one from the Materials Project in space group P4_2/n, lies 42 meV per atom below the crystal.", "The magnetic order is undecided, since the lowest states are too close to rank with confidence. DFT often gives a metal weak moments that the real one lacks, so this one's may not be real."]}, "run_times": {"this_property": ["Choice of a supercell: 3 s on 16 vCPUs (AMD EPYC).", "r²SCAN single point, 2 runs (8 atoms, 1,024 k-points, spin-polarised): 19 to 21 s each on 4 vCPUs (AMD EPYC).", "r²SCAN single point, 4 runs (8 atoms, 1,024 k-points, spin-polarised): 31 to 42 s each on 4 vCPUs (AMD EPYC), summing to 2.3 min.", "r²SCAN single point, 6 runs (64 atoms): from 33 s (3×3×3 k-mesh, spin-polarised) to 1.9 min (128 k-points) on 16 vCPUs, summing to 7.6 min.", "r²SCAN relaxation in a fixed cell, 10 runs (64 atoms, 3×3×3 k-mesh): from 40 s (spin-polarised, 4 steps) to 4.9 min (spin-polarised, 5 steps) on 16 vCPUs, summing to 21 min.", "Together these used 7.8 vCPU-hours.", "Its runs, timed or not, include those on the perfect crystal, but not any shared ones behind its elements' energies and its competing phases."]}}